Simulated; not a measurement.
{"formula": "Y5CoAg2", "space_group": "Pbam", "property": "Bader charges", "method": {"name": "r²SCAN, with Bader's analysis of the density", "program": "our DFT code", "known_error": "In our tests on over 100 crystals, our DFT code's and VASP's mean charges of an element differed by 0.01 e in the median, and by about 0.3 e at most, in perchlorates, where our DFT code's match a calculation with all the electrons."}, "notes": ["Sites are numbered by element in the order of the structure's list, and are given only where an element's atoms differ by 0.05 e or more.", "A Bader charge is not an oxidation state: in a salt it's usually smaller, and in an alloy it also counts how the atoms share the space.", "Our own script averages the atoms' charges, and gives any maximum of the density on a bond between two like atoms of a non-metal or metalloid to those atoms.", "Electrons between the atoms, as in an electride, count as an atom's unless the density has a maximum there.", "The remaining notes are on the crystal's structure and ground state.", "r²SCAN puts the magnetic metals Cr, Fe and Co too low in energy beside many of their compounds, so one that has been made can seem unstable, most of all where that element is among its competing phases."], "values": {"mean_charges_e": {"Y": 1.36, "Co": -2.55, "Ag": -2.13}, "charges_of_unlike_sites_e": {"Y1": 1.19, "Y2": 1.46, "Y3": 1.35}, "mean_basin_volumes_Å3": {"Y": 19.8, "Co": 32.7, "Ag": 38.0}}, "structure": {"cell": {"a": 8.814, "b": 11.731, "c": 4.022}, "sites": [["Y", "2a", 0, 0, 0], ["Y", "4g", 0.149, 0.3086, 0], ["Y", "4h", 0.1745, 0.5772, 0.5], ["Co", "2c", 0, 0.5, 0], ["Ag", "4h", 0.0638, 0.8242, 0.5]], "relaxed_in": "r²SCAN", "starting_structure": "a calculated one from the Alexandria database"}, "ground_state": {"method": "r²SCAN", "program": "our DFT code", "energy_above_hull_meV_per_atom": 40, "magnetic_order": "none"}, "run_times": {"this_property": ["Our DFT code, r²SCAN single point with Bader charges (16 atoms, 216 k-points): 19 s on 16 vCPUs (AMD EPYC)."]}}